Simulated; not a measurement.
{"series": "The ions of Ru(OAc)ₙ, in the gas", "what_changes": "the number of OAc ligands, n", "about": "These values are gathered from the members' own records, and the series may have further members that aren't given here. A pair of members is compared in the methods that have both. The methods disagree on it if two put it in opposite orders, each by more than any stated margin, and it's otherwise too close to tell if one is within that margin. Signs are counted likewise. A percentage is null where the mean size is within the margin. Agreement between methods doesn't show that they're right.", "quantities": [{"quantity": "the vertical ionisation energy, in eV", "methods_and_checks": ["Single points in PySCF, in a triple-zeta basis with diffuse functions (quadruple zeta for CCSD(T)), on ωB97X-D3(BJ) structures, with a shared spin–orbit shift and, unless the value is vertical, zero-point energy. A member may never have been made. The check that follows covers only the members that are marked as within it. On 24 measured vertical ionisation energies of transition metals' compounds (d⁰ and d¹⁰ halides and oxides, metallocenes and two carbonyls), ωB97M-V is off by a mean of 0.22 eV (2.3%), which passes the limit of 5% that was set beforehand, as do its trends."], "members": [{"member": "Ru(OAc)", "ωB97M-V": 7.97, "PBE0-D3(BJ)": 7.81, "r²SCAN-D4": 7.71, "B2GP-PLYP-D3(BJ)": 7.89, "CCSD(T)": 7.83}, {"member": "Ru(OAc)2", "ωB97M-V": 8.23, "PBE0-D3(BJ)": 8.01, "r²SCAN-D4": 7.8, "B2GP-PLYP-D3(BJ)": 8.08}, {"member": "Ru(OAc)3", "note": "ωB97M-V lies 0.34 eV outside the other functionals' range for this value, so the main value is unsure. In smaller compounds of transition metals where it did so, CCSD(T) usually lay towards the others.", "ωB97M-V": 8.57, "PBE0-D3(BJ)": 8.18, "r²SCAN-D4": 7.82, "B2GP-PLYP-D3(BJ)": 8.22}], "agreement": {"margin": 0.05, "all methods": {"on_each_member's_sign": {"agree": 3, "disagree": 0}, "on_each_pair's_order": {"agree": 2, "disagree": 0, "too_close_to_tell": 1}}, "PBE0-D3(BJ) against ωB97M-V": {"on_each_member's_sign": {"agree": 3, "disagree": 0}, "on_each_pair's_order": {"agree": 3, "disagree": 0}, "mean_difference": -0.257, "mean_absolute_difference_as_percent_of_the_mean_size": 3.1, "mean_absolute_difference_in_changes_between_members_as_percent_of_their_mean_size": 38.3}, "r²SCAN-D4 against ωB97M-V": {"on_each_member's_sign": {"agree": 3, "disagree": 0}, "on_each_pair's_order": {"agree": 2, "disagree": 0, "too_close_to_tell": 1}, "mean_difference": -0.48, "mean_absolute_difference_as_percent_of_the_mean_size": 5.8, "mean_absolute_difference_in_changes_between_members_as_percent_of_their_mean_size": 81.7}, "B2GP-PLYP-D3(BJ) against ωB97M-V": {"on_each_member's_sign": {"agree": 3, "disagree": 0}, "on_each_pair's_order": {"agree": 3, "disagree": 0}, "mean_difference": -0.193, "mean_absolute_difference_as_percent_of_the_mean_size": 2.3, "mean_absolute_difference_in_changes_between_members_as_percent_of_their_mean_size": 45.0}}}, {"quantity": "the adiabatic ionisation energy, in eV", "methods_and_checks": ["Single points in PySCF, in a triple-zeta basis with diffuse functions (quadruple zeta for CCSD(T)), on ωB97X-D3(BJ) structures, with a shared spin–orbit shift and, unless the value is vertical, zero-point energy. A member may never have been made. Each ion has the lowest form that any start reached. Other isomers weren't searched for, and may lie lower. The check that follows covers only the members that are marked as within it. On 23 measured adiabatic ionisation energies of transition metals' compounds (small oxides, carbonyls, Cp compounds and three monofluorides), ωB97M-V is off by a mean of 0.22 eV (2.9%), which passes the limit of 5% that was set beforehand, as do its trends."], "members": [{"member": "Ru(OAc)", "ωB97M-V": 7.38, "PBE0-D3(BJ)": 7.33, "r²SCAN-D4": 7.23, "B2GP-PLYP-D3(BJ)": 7.42, "CCSD(T)": 7.38}, {"member": "Ru(OAc)2", "ωB97M-V": 7.98, "PBE0-D3(BJ)": 7.77, "r²SCAN-D4": 7.6, "B2GP-PLYP-D3(BJ)": 7.85}, {"member": "Ru(OAc)3", "ωB97M-V": 8.25, "PBE0-D3(BJ)": 7.89, "r²SCAN-D4": 7.6, "B2GP-PLYP-D3(BJ)": 7.96}], "agreement": {"margin": 0.05, "all methods": {"on_each_member's_sign": {"agree": 3, "disagree": 0}, "on_each_pair's_order": {"agree": 2, "disagree": 0, "too_close_to_tell": 1}}, "PBE0-D3(BJ) against ωB97M-V": {"on_each_member's_sign": {"agree": 3, "disagree": 0}, "on_each_pair's_order": {"agree": 3, "disagree": 0}, "mean_difference": -0.207, "mean_absolute_difference_as_percent_of_the_mean_size": 2.6, "mean_absolute_difference_in_changes_between_members_as_percent_of_their_mean_size": 35.6}, "r²SCAN-D4 against ωB97M-V": {"on_each_member's_sign": {"agree": 3, "disagree": 0}, "on_each_pair's_order": {"agree": 2, "disagree": 0, "too_close_to_tell": 1}, "mean_difference": -0.393, "mean_absolute_difference_as_percent_of_the_mean_size": 5.0, "mean_absolute_difference_in_changes_between_members_as_percent_of_their_mean_size": 57.5}, "B2GP-PLYP-D3(BJ) against ωB97M-V": {"on_each_member's_sign": {"agree": 3, "disagree": 0}, "on_each_pair's_order": {"agree": 3, "disagree": 0}, "mean_difference": -0.127, "mean_absolute_difference_as_percent_of_the_mean_size": 1.9, "mean_absolute_difference_in_changes_between_members_as_percent_of_their_mean_size": 37.9}}}, {"quantity": "the adiabatic electron affinity, in eV", "methods_and_checks": ["Single points in PySCF, in a triple-zeta basis with diffuse functions (quadruple zeta for CCSD(T)), on ωB97X-D3(BJ) structures, with a shared spin–orbit shift and, unless the value is vertical, zero-point energy. A member may never have been made. Each ion has the lowest form that any start reached. Other isomers weren't searched for, and may lie lower. The check that follows covers only the members that are marked as within it. On 36 measured adiabatic electron affinities of transition metals' compounds (mostly oxides and carbonyls, with only two halides), ωB97M-V is off by a mean of 0.20 eV (9.8%), which passes the limit of 12% that was set beforehand, as do its trends."], "members": [{"member": "Ru(OAc)", "ωB97M-V": 0.86, "PBE0-D3(BJ)": 0.98, "r²SCAN-D4": 1.13, "B2GP-PLYP-D3(BJ)": 1.0, "CCSD(T)": 1.11}, {"member": "Ru(OAc)2", "ωB97M-V": 1.15, "PBE0-D3(BJ)": 0.95, "r²SCAN-D4": 1.0, "B2GP-PLYP-D3(BJ)": 1.19}, {"member": "Ru(OAc)3", "ωB97M-V": 1.98, "PBE0-D3(BJ)": 1.64, "r²SCAN-D4": 1.52, "B2GP-PLYP-D3(BJ)": 1.8}], "agreement": {"margin": 0.05, "all methods": {"on_each_member's_sign": {"agree": 3, "disagree": 0}, "on_each_pair's_order": {"agree": 2, "disagree": 1}}, "PBE0-D3(BJ) against ωB97M-V": {"on_each_member's_sign": {"agree": 3, "disagree": 0}, "on_each_pair's_order": {"agree": 2, "disagree": 0, "too_close_to_tell": 1}, "mean_difference": -0.14, "mean_absolute_difference_as_percent_of_the_mean_size": 16.5, "mean_absolute_difference_in_changes_between_members_as_percent_of_their_mean_size": 41.1}, "r²SCAN-D4 against ωB97M-V": {"on_each_member's_sign": {"agree": 3, "disagree": 0}, "on_each_pair's_order": {"agree": 2, "disagree": 1}, "mean_difference": -0.113, "mean_absolute_difference_as_percent_of_the_mean_size": 22.1, "mean_absolute_difference_in_changes_between_members_as_percent_of_their_mean_size": 65.2}, "B2GP-PLYP-D3(BJ) against ωB97M-V": {"on_each_member's_sign": {"agree": 3, "disagree": 0}, "on_each_pair's_order": {"agree": 3, "disagree": 0}, "mean_difference": 0.0, "mean_absolute_difference_as_percent_of_the_mean_size": 9.0, "mean_absolute_difference_in_changes_between_members_as_percent_of_their_mean_size": 28.6}}}, {"quantity": "the peak of the total cross section for ionisation by electrons, in Å²", "methods_and_checks": ["The binary-encounter-Bethe (BEB) model, on PySCF's Hartree–Fock orbitals with its threshold moved to DFT's ionisation energy, or on G₀W₀'s levels from ωB97X-D3(BJ). Both have core potentials beyond Ne. On 1 measured peak cross section of a transition metal's compound, BEB on Hartree–Fock's levels is off by 0.30 Å² (2.0%), but that is too few to judge."], "members": [{"member": "Ru(OAc)", "BEB on Hartree–Fock's levels": 13.3, "BEB on G₀W₀'s levels": 15.8}, {"member": "Ru(OAc)2", "BEB on Hartree–Fock's levels": 18.1, "BEB on G₀W₀'s levels": 22.1}, {"member": "Ru(OAc)3", "BEB on Hartree–Fock's levels": 24.5, "BEB on G₀W₀'s levels": 29.8}], "agreement": {"BEB on G₀W₀'s levels against BEB on Hartree–Fock's levels": {"on_each_member's_sign": {"agree": 3, "disagree": 0}, "on_each_pair's_order": {"agree": 3, "disagree": 0}, "mean_difference": 3.93, "mean_absolute_difference_as_percent_of_the_mean_size": 21.1, "mean_absolute_difference_in_changes_between_members_as_percent_of_their_mean_size": 25.0}}}, {"quantity": "the mean static electronic polarisability, in Å³", "methods_and_checks": ["ωB97M-V without its VV10 term, in PySCF, with all electrons in x2c-TZVPPall and diffuse functions. The polarisability is the electronic part alone, from the dipole in small static fields. The check that follows covers only the members that are marked as within it. On 16 measured polarisabilities (of hydrides, halides, three metallocenes and OsO4), ωB97M-V is off by a mean of 0.31 Å³ (3.6%), which passes the limit of 6% that was set beforehand, as do its trends."], "members": [{"member": "Ru(OAc)", "ωB97M-V": 9.57}, {"member": "Ru(OAc)2", "ωB97M-V": 14.0}, {"member": "Ru(OAc)3", "ωB97M-V": 18.9}]}]}